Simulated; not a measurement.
{"formula": "CsLiPuS3", "space_group": "P2_1/m", "property": "orbital make-up of the electronic states", "method": {"name": "r²SCAN+rVV10, with Löwdin's projections of the states", "program": "our DFT code", "known_error": "In our tests on 61 crystals, our DFT code and VASP agreed within 0.05 eV on a centre and 1 point on a share nine times in ten, but another choice of orbitals often changes a share by 10 to 60% of itself, and typically moves a centre by 0.1 eV, or by 0.3 for an early metal's d and 0.7 for a metal's p."}, "notes": ["Our DFT code projects the states on free atoms' orbitals, made orthogonal by Löwdin's method, and our own script averages over energy, so counts and shares are approximate.", "A shell's centre is the mean energy of the middle 80% of its filled states, over all its element's atoms, and its marks are the means around their 10% and 90% points. Its count includes its share of the bonds, so a formally empty shell has one too.", "Energies are from the valence-band top, and states are counted down to −12 eV, or −17 for Cs 5p, Pu 6d and S 3p. A shell may have gaps between its marks, so its centre is a mean and needn't be a level. Weight in a distant band can pull a mark far out, and the centre too.", "In reality the 5f states of Pu are much changed by spin–orbit coupling and by correlation, which are left out, so their figures are only a rough guide.", "The shares of the highest filled and the lowest empty state are means over any states that are degenerate with them. Those within 0.3 eV can differ, since a flatter band nearby can outweigh that state.", "The rest of the states lies in shells that aren't named, such as most elements' outer s, or in no orbital, as between the atoms. Most metals' empty p shells aren't projected on, so their neighbours' counts and shares take in part of that weight.", "The empty d shell of Cs isn't projected on, so the other atoms' shares take in part of that weight.", "The d shell of Pu is wide enough to take in part of the neighbours' states, so its weight in the filled states can be too high.", "These states are calculated without spin–orbit coupling, which would split Cs 5p.", "The remaining notes are on the crystal's structure and ground state.", "A partly filled 5f shell has several states in r²SCAN, and a calculation can end in one that is up to 0.1 eV per atom above the lowest, with another gap and another ranking of the magnetic orders.", "r²SCAN puts the filled 5f levels of plutonium too high and the empty ones too low, so the real gap may be much wider than r²SCAN's.", "r²SCAN+rVV10 can choose the wrong magnetic order, or give one to a crystal that really has none."], "caution": "The crystal's structure or ground state is in some doubt; see the notes after the results.", "structure": {"cell": {"a": 9.031, "b": 4.129, "c": 9.545, "beta": 110.07}, "sites": [["Cs", "2e", 0.2201, 0.25, 0.2638], ["Li", "2e", 0.0781, 0.25, 0.5976], ["Pu", "2e", 0.6807, 0.25, 0.1516], ["S", "2e", 0.1344, 0.25, 0.8652], ["S", "2e", 0.5211, 0.25, 0.8506], ["S", "2e", 0.8023, 0.25, 0.4413]], "relaxed_in": "r²SCAN+rVV10", "starting_structure": "a calculated one from the Alexandria database"}, "values": {"filled_shells": {"Cs 5p": {"electrons_per_atom": 6.0, "centre_eV": -7.86, "lower_mark_eV": -8.2, "upper_mark_eV": -7.7}, "Pu 6d": {"electrons_per_atom": 2.4, "centre_eV": null, "lower_mark_eV": null, "upper_mark_eV": -1.5}, "Pu 5f": {"electrons_per_atom": 5.0, "centre_eV": -1.28, "lower_mark_eV": -2.2, "upper_mark_eV": -0.3}, "S 3p": {"electrons_per_atom": 4.7, "centre_eV": -1.8, "lower_mark_eV": -3.0, "upper_mark_eV": -0.8}}, "shares_within_0.3_eV_of_the_valence_band_top_percent": {"Pu 5f": 56, "S 3p": 40, "Pu 6d": 1, "the rest": 2}, "shares_within_0.3_eV_of_the_conduction_band_bottom_percent": {"Pu 5f": 86, "S 3p": 10, "Pu 6d": 2, "the rest": 2}, "shares_of_the_highest_filled_state_percent": {"S 3p": 51, "Pu 5f": 45, "Pu 6d": 1, "the rest": 3}, "shares_of_the_lowest_empty_state_percent": {"Pu 5f": 93, "S 3p": 4, "Pu 6d": 2, "the rest": 2}, "other_spins_edge_below_the_valence_band_top_eV": 0.56, "other_spins_edge_above_the_conduction_band_bottom_eV": 1.25, "top_and_bottom_have_opposite_spins": false}, "ground_state": {"method": "r²SCAN+rVV10", "program": "our DFT code", "energy_above_hull_meV_per_atom": 6, "magnetic_order": "ferromagnetic", "kind_of_order_is_decided_in_this_method": false}, "notes_on_the_results": {"notes": ["Part of Pu 6d lies far down, among the s bands, which pull its lower mark down to −11.8 eV, and can pull its centre too, which comes out at −4.25 eV, so neither is given as a value.", "The highest energy at which Cs 5p holds most of the states is −7.53 eV, and the next band begins 3.95 eV above that.", "The remaining notes are on the crystal's structure and ground state.", "The ground state's moments on plutonium are the spins alone, without the orbital moments that spin–orbit coupling brings. The real moments on plutonium, and their order, may be quite different, or they may vanish.", "The magnetic order is undecided, since the lowest states are too close to rank with confidence."]}, "run_times": {"this_property": ["Our DFT code, r²SCAN+rVV10 single point with density of states (12 atoms, 112 k-points, 686-point k-mesh for the density of states, spin-polarised): 2.8 min on 16 vCPUs (Intel Xeon)."]}}